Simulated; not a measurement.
{"property": "capture of carriers at a defect's level", "host": "monoclinic ZrO₂", "formula": "ZrO2", "space_group": "P2_1/c", "defect": "Mn on a site of Zr", "symbol": "Mn_Zr", "level": "(0/-1)", "series": ["Capture at the levels of Mn_Zr in monoclinic ZrO₂", "Capture at the (0/-1) level of Mn_Zr in monoclinic ZrO₂, alone and with a neighbouring defect", "Capture at the (0/-1) level of defects on a site of Zr in monoclinic ZrO₂", "Capture at the (0/-1) level of Mn on a cation's site, in several hosts"], "method": "Every value is calculated by DFT, and not measured, in our plane-wave PAW DFT code. Each is under its method's name: the screened hybrid HSE06; DD-r²SCAN, which is r²SCAN with a share of 1/ε∞ = 0.206 of unscreened exact exchange; the middle-range hybrid HISS; or plain r²SCAN, whose gap is too narrow. The cell has 144 sites, on r²SCAN's lattice, with one mean-value k-point and smooth cutoffs centred on 510 eV (HSE06 and HISS) and 540 eV (DD-r²SCAN and r²SCAN). Each charge's start came from a search of many sites, shapes and spins in r²SCAN and HSE06. HSE06 relaxed those starts. To find two states that a downhill path joins, one charge's structure is then given the other charge and relaxed. Each method relaxed both states at those spins, and followed each along the line through the minima, with closed shells kept unpolarised. Lower electronic states were searched for at both minima's structures, and not at the other points. The points take a looser SCF tolerance than the default, which moved a test's energy by under 0.2 meV. Where the carrier leaves its orbital on the defect, the difference of the two curves is extended as a straight line. Levels have Kumagai and Oba's correction (Phys. Rev. B 89, 195205), and count from that method's own band edges. The ions beyond the cell are added, as a second vibration that a point charge displaces, to the relaxation energies, Huang–Rhys factors, light, barriers and cross-sections. Cross-sections follow Alkauskas, Yan and Van de Walle (Phys. Rev. B 90, 075202), on each method's anharmonic curves. All take HSE06's electron–phonon coupling with the bands within 26 meV of the edge, uncorrected for the cell's charge, and a point charge's Sommerfeld factor at HSE06's harmonic mean mass. That analysis is by our own code. There is no spin–orbit coupling, dispersion term, vibrational entropy or narrowing of the gap by vibrations.", "lab_check": {"result": "This kind missed most of the marks that were set before it was compared with measurements. Only its levels passed. The figures are HSE06's, mostly for Si, Ge and GaN, and no gate oxide or silicon nitride was checked.", "levels": "Passed in HSE06 and DD-r²SCAN, and missed in the other two. 55 of 57 were found, and missed by 0.13 eV on average (10% of the gap), and by up to 0.67. DD-r²SCAN's missed by 0.13, HISS's by 0.18 and r²SCAN's by 0.28. Differences within a host missed by 0.14 eV, which is 90% of their mean size, though those over 0.2 eV had the right sign in 93% of pairs. The only three in oxides (Ga₂O₃ and ZnO) were all about 0.4 eV too shallow (34 to 71% of their depth). HSE06's gaps of GaN and AlN are 8% too narrow, and the other hybrids' 5 to 16% too wide. Oxides' gaps may be further off.", "relaxation_energies": "Missed. 20 were too large by 0.17 eV on average (53% of the measured mean), as an offset and not a factor, and the other hybrids' were larger still. In GaN about 0.07 eV of that comes from how the measured ones are defined. Changes within a host were good to 28%, and those over 0.1 eV had the right sign in 96% of pairs. Ten phonon energies were 37% too low, largely as they leave out the ions beyond the cell.", "light": "Missed. All 16 energies were too low, by 0.45 eV on average (17%; DD-r²SCAN's missed by 12% and HISS's by 11%) and by up to 1.3 in ZnO, though changes over 0.2 eV within a host all had the right sign. Ten widths in GaN were within 11% on average, but their order was unreliable.", "cross_sections": "Missed badly. 30 of 44 got a value. The 16 that release under three times their relaxation energy were off by a median factor of 10, and by up to 10⁵. The other 14 were off by a median factor of about 6,000, and by up to 10¹⁰ or more, nearly all too low, as were all 7 at attractive centres.", "barriers": "Missed. The cross-sections' own had a value for only 11, which missed by 0.02 eV on average, or as much as their size. Of the 16 classical barriers on the curves, 8 were under 0.1 eV, and the rest were 0.12 to 2.3 eV. So a high barrier or a small cross-section here doesn't show that the real capture is slow."}, "known_error": "A random sample, of 69 levels of 25 defects, was repeated in HSE06 in a cell about twice as large, at one k-point. In gaps over 2 eV the levels moved by 0.3% of the gap on average, the relaxation energies by 1.5% of their mean and the barriers by 5% of theirs. In narrower gaps those were 1.3%, 7% and 27%, the last mostly in a few cases. Cross-sections typically moved under twofold, but at worst by over 10⁵ (in Ge). By the later, fuller set of those repeats, about one in nine distances between the minima, and one in seven Huang–Rhys factors, moved by 10% or more. Searching 26 crossings in all coordinates changed their barriers by about 20% of their mean, and lowered 5 by over 0.1 eV. In a small cell, VASP's HSE06 repeated 172 sums of the two relaxation energies to 0.3% of their mean in the wider gaps, and to 0.5% in the narrower. In one more it ended in another electronic state, and was 55% higher. A barrier that rests on an extended curve is rough. Searching 47 defects again, with three times the random moves, found a state that was over 0.1 eV lower at 5 of their 154 stable charges (3%), all in oxides.", "definitions": "Q is the mass-weighted distance along the straight line from the higher charge's minimum (x = 0) to the lower's (x = 1). A charge's relaxation energy is its energy at the other's structure above its own minimum. Its phonon energy is from the cell's curvature along Q about that minimum, and its Huang–Rhys factor counts the phonons in its relaxation. A barrier on the curves is the least classical energy at which the two states meet, with the carrier at its band's edge. Tunnelling or a crossing off the line can make a real activation energy far lower, and a repulsive centre's field adds to it. Marcus's is (released − λ)²/4λ, for the mean relaxation energy λ, where the two are within twofold. A capture is inverted if it releases more than the final charge's relaxation energy. Light's energies are vertical ones, between the level and that band's edge. They're given where they lie in the gap and both charges keep the carrier on the defect, and don't show that it glows. A width is at half height, for a Gaussian. It takes one vibration along the line for all those in the cell, and so is narrower than they would give wherever soft and stiff ones both take part. A cross-section is for direct capture by many phonons alone, into one final structure, and is the coefficient over √(3kT/m), with the density-of-states mass. It leaves out capture through excited or hydrogen-like states, other vibrations, Auger capture and light, so a real one can be far larger. The carrier is taken to be in its band, though many oxides trap holes by themselves. A host's atom between the sites, with an empty site beside it, has sometimes just swung aside by about 1 Å, with its bonds whole. A small v is a vacancy.", "notes_with_values_in_HSE06_unless_they_name_another_method": ["In this host HSE06 traps a hole with no defect, about 0.18 eV from its band's edge. So a defect binds one only by as much as its level is deeper than that."], "band_gap_eV": {"HSE06": 5.29, "DD-r²SCAN": 6.01, "HISS": 6.14, "r²SCAN": 4.15}, "level_above_valence_band_eV": {"HSE06": 1.88, "DD-r²SCAN": 2.17, "HISS": 2.04, "r²SCAN": 1.79}, "distance_between_the_minima_u½Å": {"HSE06": 2.38, "DD-r²SCAN": 2.34, "HISS": 2.4, "r²SCAN": 2.2}, "longest_move_of_an_atom_Å": {"HSE06": 0.26, "DD-r²SCAN": 0.25, "HISS": 0.27, "r²SCAN": 0.23}, "part_of_each_relaxation_energy_from_ions_beyond_the_cell_eV": 0.27, "states": [{"charge": 0, "net_spin_μB": 3, "structure_in_HSE06": "One Mn lies 0.32 Å from a 7-fold site of Zr, with 6 O at 1.84 to 2.17 Å.", "relaxation_energy_eV": {"HSE06": 1.23, "DD-r²SCAN": 1.25, "HISS": 1.33, "r²SCAN": 1.13}, "phonon_energy_meV": {"HSE06": 41, "DD-r²SCAN": 43, "HISS": 43, "r²SCAN": 42}, "Huang_Rhys_factor": {"HSE06": 26.0, "DD-r²SCAN": 26.0, "HISS": 28.0, "r²SCAN": 24.0}}, {"charge": -1, "net_spin_μB": 4, "structure_in_HSE06": "One Mn lies on a 7-fold site of Zr, with 6 O at 1.88 to 2.28 Å.", "relaxation_energy_eV": {"HSE06": 1.39, "DD-r²SCAN": 1.42, "HISS": 1.52, "r²SCAN": 1.22}, "phonon_energy_meV": {"HSE06": 40, "DD-r²SCAN": 41, "HISS": 41, "r²SCAN": 40}, "Huang_Rhys_factor": {"HSE06": 31.0, "DD-r²SCAN": 31.0, "HISS": 34.0, "r²SCAN": 27.0}}], "electron_capture": {"reaction": "Mn_Zr(0) + e⁻ → Mn_Zr(-1)", "centre": "neutral", "energy_released_eV": {"HSE06": 3.41, "DD-r²SCAN": 3.84, "HISS": 4.09, "r²SCAN": 2.37}, "barrier_rests_on_an_extended_curve_in": "HSE06, DD-r²SCAN, HISS and r²SCAN", "Marcus's_barrier_eV": {"HSE06": 0.84, "DD-r²SCAN": 1.17, "HISS": 1.25, "r²SCAN": 0.3}, "emitted_light_eV": {"HSE06": 2.02, "DD-r²SCAN": 2.42, "HISS": 2.57, "r²SCAN": 1.15}, "its_width_at_0_K_eV": {"HSE06": 0.63, "DD-r²SCAN": 0.64, "HISS": 0.66, "r²SCAN": 0.58}, "absorbed_light_that_frees_the_carrier_eV": {"HSE06": 4.64, "DD-r²SCAN": 5.09, "HISS": 5.42, "r²SCAN": 3.5}, "doubts_on_the_cross_section": "With the coupling at Mn_Zr(0) instead, HSE06 gives 3.1e-23 cm².", "direct_multiphonon_cross_section_at_300_K_cm²": {"HSE06": 3.3e-22, "DD-r²SCAN": "under 1e-24", "HISS": "under 1e-24", "r²SCAN": 4.9e-18}, "in_HSE06": {"coupling_eV_per_u½Å": 0.017, "coupling_taken_at": "Mn_Zr(-1)", "Sommerfeld_factor_at_300_K": 1.0, "coefficient_at_300_K_cm³_per_s": 2.2e-15, "cross_section_cm²": {"150 K": 4.2e-23, "450 K": 3.4e-21}, "its_activation_energy_near_300_K_eV": 0.13}}, "hole_capture": {"reaction": "Mn_Zr(-1) + h⁺ → Mn_Zr(0)", "centre": "attractive", "energy_released_eV": {"HSE06": 1.88, "DD-r²SCAN": 2.17, "HISS": 2.04, "r²SCAN": 1.79}, "barrier_rests_on_an_extended_curve_in": "DD-r²SCAN", "Marcus's_barrier_eV": {"HSE06": 0.06, "DD-r²SCAN": 0.13, "HISS": 0.07, "r²SCAN": 0.08}, "emitted_light_eV": {"HSE06": 0.65, "DD-r²SCAN": 0.92, "HISS": 0.71, "r²SCAN": 0.66}, "its_width_at_0_K_eV": {"DD-r²SCAN": 0.55, "HISS": 0.56}, "absorbed_light_that_frees_the_carrier_eV": {"HSE06": 3.27, "DD-r²SCAN": 3.59, "HISS": 3.57, "r²SCAN": 3.0}, "doubts_on_the_cross_section": "With the coupling at Mn_Zr(-1) instead, HSE06 gives 3.2e-17 cm². An attractive centre often captures much faster through its hydrogen-like states.", "direct_multiphonon_cross_section_at_300_K_cm²": {"HSE06": 8.3e-16, "DD-r²SCAN": 6.7e-17, "HISS": 5.7e-16, "r²SCAN": 6.3e-16}, "its_range_among_the_hybrids_in_decades": 1.1, "in_HSE06": {"coupling_eV_per_u½Å": 0.0061, "coupling_taken_at": "Mn_Zr(0)", "Sommerfeld_factor_at_300_K": 13.0, "coefficient_at_300_K_cm³_per_s": 5.3e-09, "cross_section_cm²": {"150 K": 1e-15, "450 K": 8.9e-16}, "its_activation_energy_near_300_K_eV": 0.0}}, "agreement_between_methods": {"the_level_lies": {"in the gap's lower half": "HSE06, DD-r²SCAN, HISS and r²SCAN"}, "the_lower_barrier_on_the_curves_is": {"the hole's": "HSE06, DD-r²SCAN, HISS and r²SCAN"}, "the_electron's_capture_is": {"inverted": "HSE06, DD-r²SCAN, HISS and r²SCAN"}, "the_hole's_capture_is": {"inverted": "HSE06, DD-r²SCAN, HISS and r²SCAN"}, "range_of_λ_among_the_hybrids_as_percent_of_its_mean": 8}, "atoms_in_HSE06": {"orbital_that_takes_the_carrier": "By Löwdin's projections at x = 0.5 and one k-point, which can make like atoms differ, it has 45% on Mn1 (mostly d), 18% on O3 (mostly p), 10% on O5 (mostly p) and 7% on O2 (mostly p), and 1% on the half of the atoms that is furthest from the defect.", "bonds_and_near_distances_that_change_most_Å_from_0_to_-1": ["O3–Mn1 1.923 → 2.180", "O5–Mn1 2.035 → 2.278", "Zr4–O3 2.179 → 2.001", "Zr2–O3 2.217 → 2.081", "Zr1–O5 2.291 → 2.194", "Zr3–O5 2.180 → 2.089"], "columns": "atom | place at x = 0, in Å from the defect's middle | move to x = 1, in Å | moments at x = 0 and 1, in μB | Bader charges likewise", "nearest_atoms": ["Mn1 | 0.00 0.00 0.00 | 0.03 -0.02 0.05 | 2.96 3.74 | 2.06 1.90", "O3 | -0.92 1.41 0.93 | -0.12 0.20 0.10 | 0.00 0.06 | -1.25 -1.32", "O4 | 1.57 1.13 -0.61 | 0.04 -0.01 -0.03 | -0.01 0.01 | -1.32 -1.36", "O5 | 1.12 -1.41 -0.95 | 0.19 -0.16 -0.08 | -0.01 0.05 | -1.32 -1.37", "O6 | 0.79 -1.23 1.60 | 0.02 -0.06 -0.01 | -0.01 0.01 | -1.33 -1.36", "Zr1 | 2.31 -2.45 0.70 | 0.03 -0.03 -0.03 | 0.00 0.01 | 2.73 2.73", "Zr2 | -0.24 2.19 2.89 | -0.06 0.03 -0.02 | 0.00 0.01 | 2.72 2.72", "Zr3 | 0.54 -2.97 -2.36 | 0.03 -0.03 -0.01 | 0.00 0.01 | 2.73 2.72", "Zr4 | -2.70 2.64 0.68 | -0.01 0.03 0.04 | 0.00 0.01 | 2.73 2.71", "O7 | -1.96 3.32 2.53 | -0.05 0.07 0.08 | 0.00 0.00 | -1.34 -1.34"]}, "curves_in_HSE06": {"columns": "x | Q in u½Å | the cell's energy in eV above its own minimum, of Mn_Zr(0) | of Mn_Zr(-1). Brackets mark a point that the curve leaves out, as one charge's electrons are changing their state there or before it, and a dash one that wasn't obtained.", "points": ["-1.26 | -3.00 | 2.648 | –", "-0.98 | -2.32 | 1.439 | –", "-0.68 | -1.61 | 0.633 | –", "-0.36 | -0.86 | 0.165 | (2.059)", "0.00 | 0.00 | 0.000 | 1.124", "0.25 | 0.59 | 0.068 | 0.623", "0.75 | 1.78 | 0.562 | 0.067", "1.00 | 2.38 | 0.959 | 0.000", "1.36 | 3.23 | 1.678 | 0.136", "1.76 | 4.17 | (2.324) | 0.599", "2.16 | 5.12 | – | 1.404", "2.57 | 6.10 | – | 2.609"]}, "host_crystal": {"primitive_cell_Å": ["5.1534 0.0000 -0.0098", "0.0000 5.2249 0.0000", "-0.8617 0.0000 5.2606"], "supercell_matrix": [[-1, -2, -1], [1, -2, 1], [-2, 1, 1]], "nearest_image_Å": 12.5, "means_over_directions_in_r²SCAN": {"optical_permittivity": 4.86, "static_permittivity": 20.1, "mean_longitudinal_optical_phonon_meV": 87}, "masses_of_one_band_and_valley_in_HSE06": {"electron": {"density_of_states": 3.1, "harmonic_mean": 1.4}, "hole": {"density_of_states": 3.3, "harmonic_mean": 2.6}}}, "run_times": ["HSE06 relaxation and search for lower electronic states in our DFT code, 3 runs (144 atoms): 26 to 41 s each on one H100.", "HSE06 in our DFT code: both charges' relaxations, the points of both curves, and the searches for lower electronic states (144 atoms): 200 s on one H100.", "HSE06 relaxation of the perfect supercell, and band edges in the primitive cell, in our DFT code (144 atoms): 16 s on one H200.", "HSE06 electron–phonon couplings with the band edges in our DFT code (144 atoms): 166 s on one H100.", "DD-r²SCAN in our DFT code: both charges' relaxations, the points of both curves, and the searches for lower electronic states (144 atoms): 275 s on one H100.", "DD-r²SCAN relaxation of the perfect supercell, and band edges in the primitive cell, in our DFT code (144 atoms): 24 s on one H200.", "HISS in our DFT code: both charges' relaxations, the points of both curves, and the searches for lower electronic states (144 atoms): 269 s on one H100.", "HISS relaxation of the perfect supercell, and band edges in the primitive cell, in our DFT code (144 atoms): 33 s on one H200.", "r²SCAN in our DFT code: both charges' relaxations, the points of both curves, and the searches for lower electronic states (144 atoms): 1,017 s on 32 vCPUs (AMD EPYC 9755).", "r²SCAN relaxation of the perfect supercell, and band edges in the primitive cell, in our DFT code (144 atoms): 12 s on 32 vCPUs (AMD EPYC)."]}